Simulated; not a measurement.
{"formula": "BaPd2P2", "space_group": "P4/mmm", "property": "plasma frequency and Fermi velocity", "method": {"name": "r²SCAN", "program": "The DFT code and BoltzTraP2 26.3.1", "known_error": "In our tests on 28 metals, its plasma frequencies missed the measured ones by 13% in the median and were mostly too high, most of all in the magnets Fe and FeSn, at 1.7 and 2.6 times the measured."}, "notes": ["BoltzTraP2 interpolated the bands from 1160 irreducible k-points. The sums over the Fermi surface are at 300 K, without spin–orbit coupling. The plasma frequency is Drude's, unscreened. All electrons are taken to have one mean free path λ, which isn't calculated. Correlations that make electrons heavier are left out."], "caution": "The crystal's structure or ground state is in some doubt; see the notes after the results.", "values": {"plasma_frequency_eV": 4.52, "rms_fermi_velocity_1e5_m_per_s": 9.14, "resistivity_times_mean_free_path_1e-16_ohm_m2": 22.2, "lowest_plasma_frequency_eV": 3.55, "highest_plasma_frequency_eV": 4.94, "resistivity_times_mean_free_path_along_best_axis_1e-16_ohm_m2": 18.4, "resistivity_times_mean_free_path_along_worst_axis_1e-16_ohm_m2": 37.6}, "structure": {"cell": {"a": 4.277, "c": 5.727}, "sites": [["Ba", "1a", 0, 0, 0], ["Pd", "2e", 0, 0.5, 0.5], ["P", "2h", 0.5, 0.5, 0.2931]], "relaxed_in": "r²SCAN", "starting_structure": "a calculated one from the Materials Project"}, "ground_state": {"method": "r²SCAN", "program": "dft", "energy_above_hull_meV_per_atom": 0, "magnetic_order": "none"}, "notes_on_the_results": {"notes": ["The plasma frequency is 4.94 eV in the ab plane and 3.55 along c, with a root mean square of 4.52.", "The resistivity times λ is 18.4 × 10⁻¹⁶ Ω m² in the ab plane and 37.6 along c, with a harmonic mean of 22.2.", "The remaining notes are on the crystal's structure and ground state.", "Learned potentials relaxed some other structures of this formula and put them higher, and DFT didn't calculate them, so one may still be lower."]}, "run_times": {"this_property": ["r²SCAN single point with band energies, 5 runs (5 atoms, 567 k-points): from 9 s (bands at 189 k-points) to 20 s (bands at 320 k-points) on 4 vCPUs, summing to 63 s.", "r²SCAN single point with band energies, 2 runs (5 atoms, 567 k-points): 10 s (bands at 468 k-points) and 18 s (bands at 1,160 k-points) on 16 vCPUs (AMD EPYC).", "BoltzTraP2, band interpolation and Boltzmann transport, 4 runs (5 atoms, 4 bands): from 7 s (84 irreducible k-points) to 13 s (1,160 irreducible k-points) on 4 vCPUs (Intel Xeon), summing to 41 s.", "Together these used 14 vCPU-minutes."]}}